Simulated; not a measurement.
{"formula": "SrFe4P12", "space_group": "Im-3", "property": "orbital make-up of the electronic states", "method": {"name": "r²SCAN, with Löwdin's projections of the states", "program": "our DFT code", "known_error": "In our tests on 61 crystals, our DFT code and VASP agreed within 0.05 eV on a centre and 1 point on a share nine times in ten, but another choice of orbitals often changes a share by 10 to 60% of itself, and typically moves a centre by 0.1 eV, or by 0.3 for an early metal's d and 0.7 for a metal's p."}, "notes": ["Our DFT code projects the states on free atoms' orbitals, made orthogonal by Löwdin's method, and our own script averages over energy, so counts and shares are approximate.", "A shell's centre is the mean energy of the middle 80% of its filled states, over all its element's atoms, and its marks are the means around their 10% and 90% points. Its count includes its share of the bonds, so a formally empty shell has one too.", "Energies are from the Fermi level, and states are counted down to −12 eV, or −17 for P 3p. A shell may have gaps between its marks, so its centre is a mean and needn't be a level. Weight in a distant band can pull a mark far out, and the centre too.", "Densities of states are of both spins, and are converged to about 5%, except beside narrow peaks and in dips. Those at the Fermi level are averaged over about 0.1 eV, so beside a steep edge they take in its tail.", "The rest of the states lies in shells that aren't named, such as most elements' outer s, or in no orbital, as between the atoms. Most metals' empty p shells aren't projected on, so their neighbours' counts and shares take in part of that weight.", "The empty d shell of Sr is projected on for the shares, and not for the counts.", "The d shell of Sr is wide enough to take in part of the neighbours' states, so its weight at the Fermi level can be too high.", "The remaining notes are on the crystal's structure and ground state.", "r²SCAN puts the magnetic metals Cr, Fe and Co too low in energy beside many of their compounds, so one that has been made can seem unstable, most of all where that element is among its competing phases."], "caution": "The crystal's structure or ground state is in some doubt; see the notes after the results.", "structure": {"cell": {"a": 7.821}, "sites": [["Sr", "2a", 0, 0, 0], ["Fe", "8c", 0.25, 0.25, 0.25], ["P", "24g", 0, 0.1498, 0.3544]], "relaxed_in": "r²SCAN", "starting_structure": "a guess, made by putting other elements into another crystal's structure, and relaxing or resizing it with learned potentials"}, "values": {"filled_shells": {"Fe 3d": {"electrons_per_atom": 7.1, "centre_eV": -1.5, "lower_mark_eV": -4.2, "upper_mark_eV": -0.4}, "P 3p": {"electrons_per_atom": 3.5, "centre_eV": -3.93, "lower_mark_eV": -9.1, "upper_mark_eV": -1.1}}, "states_at_the_fermi_level_per_eV_per_atom": 0.43, "mean_states_per_eV_per_atom_in_ranges_from_the_fermi_level": {"−1.5 to 0 eV": 0.96, "−0.3 to 0 eV": 0.54, "0 to 0.3 eV": 0.32, "0 to 1.5 eV": 0.09}, "shares_at_the_fermi_level_percent": {"Fe 3d": 68, "P 3p": 24, "Sr 4d": 1, "the rest": 6}, "states_at_the_fermi_level_per_eV_per_atom_of_its_element": {"Sr 4d": 0.082, "Fe 3d": 1.24, "P 3p": 0.15}}, "ground_state": {"method": "r²SCAN", "program": "our DFT code", "energy_above_hull_meV_per_atom": 38, "magnetic_order": "ferromagnetic"}, "notes_on_the_results": {"notes": ["Within 1.5 eV of the Fermi level the density of states, per eV and atom and averaged over about 0.1 eV, is highest (1.52) at −0.60 eV. It stays above half of that from −1.38 to −0.38 eV. Within 1.5 eV of the Fermi level it is lowest (0.003) at +1.15 eV.", "The remaining notes are on the crystal's structure and ground state.", "DFT often gives a metal weak moments that the real one lacks, so this one's may not be real."]}, "run_times": {"this_property": ["Our DFT code, r²SCAN single point with density of states, 2 runs (17 atoms, 7×7×7 k-mesh, 12×12×12 k-mesh for the density of states, spin-polarised): 43 to 45 s each on 16 vCPUs (AMD EPYC).", "Of these, the runs added for the analysis of the shells (methods run: r²SCAN) used 11 vCPU-minutes.", "Of these, the runs added for the analysis of the Fermi level (methods run: r²SCAN) used 12 vCPU-minutes.", "A calculation may also rest on runs that weren't added for it."]}}